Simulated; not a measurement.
{"formula": "Ac2TiVS6", "space_group": "P2_1/c", "property": "magnetic ground state among collinear orders", "method": {"name": "r²SCAN", "program": "dft", "known_error": "On insulators without a U in our tests, it told rightly whether a magnet has a net moment or is an antiferromagnet in 124 of 135, missed measured ordered moments by 0.4 μB on average, and gave an order to 9 of 22 that really have none."}, "notes": ["The moments are spins alone, and a site's is that within a sphere whose radius is about 0.4 of its atom's shortest bond.", "The values with spin–orbit coupling rest on a further run, with no atom moved and the spins started along c. All the others leave it out."], "caution": "Some of these results are doubtful; see the notes after them.", "structure": {"cell": {"a": 6.586, "b": 7.046, "c": 11.562, "beta": 124.55}, "sites": [["Ac", "4e", 0.274, 0.0816, 0.7501], ["Ti", "2a", 0, 0, 0], ["V", "2d", 0.5, 0, 0.5], ["S", "4e", 0.1686, 0.0066, 0.2476], ["S", "4e", 0.232, 0.7015, 0.0408], ["S", "4e", 0.3452, 0.1947, 0.0411]], "relaxed_in": "r²SCAN", "starting_structure": "a calculated one from the Alexandria database"}, "values": {"magnetic_order": "antiferromagnetic", "kind_of_order_is_decided_in_this_method": true, "net_moment_μB_per_formula_unit": 0.0, "site_moments_μB": {"V": [2.16, -2.16]}, "with_spin_orbit": {"sizes_of_spin_moments_μB": {"V": 2.16}}, "without_it_on_the_same_k_points": {"sizes_of_spin_moments_μB": {"V": 2.16}}, "list_of_orders": [{"order": "the ground state's order (spins opposed in none of the V–V pairs at 6.59 Å, all at 6.77 Å and none at 7.05 Å)", "energy_meV_per_magnetic_atom": -29}, {"order": "spins opposed in all of the V–V pairs at 6.59 Å, half at 6.77 Å and all at 7.05 Å", "energy_meV_per_magnetic_atom": -20}, {"order": "spins opposed in all of the V–V pairs at 6.59 Å, all at 6.77 Å and none at 7.05 Å", "energy_meV_per_magnetic_atom": -18.8}, {"order": "spins opposed in none of the V–V pairs at 6.59 Å, half at 6.77 Å and all at 7.05 Å", "energy_meV_per_magnetic_atom": -18.8}, {"order": "parallel spins", "energy_meV_per_magnetic_atom": 0}]}, "ground_state": {"method": "r²SCAN", "program": "dft", "energy_above_hull_meV_per_atom": 0}, "notes_on_the_results": {"notes": ["By their coarse meshes of k-points, the list's energies can be several meV off.", "Spins are parallel out to 6.59 Å, and opposed in all of the V–V pairs at 6.78 Å and in none at 7.05 Å. The spins form alternating (001) layers, 4.8 Å apart. With its spins parallel, the net moment is 3.00 μB per formula unit, which counts the spin outside the spheres too.", "This is the lowest state found from nine collinear starts. The list's distances and energies, per V, are from rougher runs with fewer k-points, on the structure relaxed from parallel spins. With the two compared states relaxed and with the full k-points, this state lies 31 meV per V below parallel spins. The list leaves out further states, from −18.1 up.", "Without a U, the gap in r²SCAN of a compound with moments on an open d shell can be several times too narrow."]}}